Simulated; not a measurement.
{"formula": "SrCa4P8", "space_group": "C2/m", "property": "point defect", "of": {"defect": "Se on P's site", "site": ["P", "8j", 0.2221, 0.3453, 0.7332]}, "method": {"name": "DD-RSH-CAM supercell at one k-point, with the atoms held where r²SCAN left them after a search in PBEsol, and corrected for its size", "program": "VASP 6.6.1, with our DFT code for the band gap and the permittivities, and pydefect 0.10.1 for the correction", "known_error": "Seventeen donors' levels were 0.19 eV from measured ones on average, but the six deeper than 0.1 eV were 0.4 off and the worst 1.7."}, "notes": ["VASP then ran DD-RSH-CAM on four of the defect's structures and on the perfect cell, with the atoms held. Those are the states that were stable in r²SCAN or might become so, and the hybrid hasn't tested any other charge. The valence-band top is the perfect cell's highest level, moved by r²SCAN's step from its k-point to the true top, and the gap of 2.0 eV is DD-RSH-CAM's by our DFT code. DD-RSH-CAM's share of exact exchange falls from 100% at short range to 12% at long range, which is the inverse of the crystal's electronic permittivity, and is half way between at 0.4 Å.", "Only the nearest neighbours are listed, so longer bonds may be left out.", "The remaining notes are on the crystal's structure and ground state.", "The gap in r²SCAN is typically 20 to 30% too narrow, by our tests."], "caution": "Some of these results are doubtful; see the notes after them.", "structure": {"cell": {"a": 6.993, "b": 11.929, "c": 7.545, "beta": 107.18}, "sites": [["Sr", "2a", 0, 0, 0], ["Ca", "4g", 0, 0.3262, 0], ["Ca", "4h", 0, 0.1645, 0.5], ["P", "4i", 0.2805, 0, 0.7425], ["P", "4i", 0.4486, 0, 0.3386], ["P", "8j", 0.2221, 0.3453, 0.7332]], "relaxed_in": "r²SCAN", "starting_structure": "a calculated one, made by putting other elements into a structure from the Materials Project or the Crystallography Open Database and relaxing it with the learned potential PET-OMat"}, "values": {"host_band_gap_eV": 1.98, "stable_charges": [1, 0, -1], "transition_levels": [{"charges": "+1/0", "above_valence_band_eV": 1.41, "below_conduction_band_eV": 0.57}, {"charges": "0/-1", "above_valence_band_eV": 1.49, "below_conduction_band_eV": 0.49}]}, "ground_state": {"method": "r²SCAN", "program": "our DFT code", "energy_above_hull_meV_per_atom": 7, "magnetic_order": "none"}, "notes_on_the_results": {"notes": ["Charges from +1 to −1 were calculated, in a supercell of 52 atoms whose images lie 11.0 Å apart. There, at one mean-value k-point, away from Γ, VASP relaxed 13 defect structures with PBEsol, and then, with r²SCAN, the best at each charge that the defect held. A relaxation stops, often at its first step in the second functional, once it is predicted to gain under 4 meV more in the first or 8 meV in the second, and that gain is counted. One that runs out of steps may have up to 50 meV left. The size correction (after Kumagai and Oba) uses a static permittivity of 14.0 to 15.9 by axis. Of three sites it is on the one that is lowest at a charge of +1, by 0.04 and 2.52 eV in PBEsol. Its other charges were started only there, and on another site its levels may differ.", "As the Fermi level rises through the gap, the defect's charge goes from +1 to 0, then −1. (+1/0) lies 1.41 eV above the valence-band top and 0.57 eV below the conduction-band bottom. (0/−1) lies 1.49 eV above the valence-band top and 0.49 eV below the conduction-band bottom.", "Counting from the valence-band top, the study from r²SCAN's energies, in HSE06's gap of 1.9 eV, has (+1/0) at 1.22 eV; (0/−1) unsettled at 1.51 eV. That puts (+1/0) 0.65 eV below HSE06's conduction-band bottom. That study's energy at a charge of 0 isn't plain r²SCAN's, whose self-interaction tends to spread a carrier. The trapped electron's energy is taken from its orbital, as calculated in the same structure without that carrier. Not all of that study's levels are settled.", "At a charge of +1, it has 1 P at 2.44 Å and 2 Ca at 2.95 Å, where P had 1 P at 2.18 Å and 2 Ca at 2.89 to 2.92 Å. At a charge of 0, with one unpaired electron and 65% of the atoms' spin on one P and one Se, it has 4 Ca at 2.83 to 2.93 Å, 1 P at 2.94 Å and 1 Sr at 2.99 Å, where P had 1 P at 2.18 Å, 3 Ca at 2.89 to 2.98 Å and 1 Sr at 2.99 Å, and lies 0.5 Å off the site. At a charge of −1, it has 4 Ca at 2.85 to 2.91 Å and 1 Sr at 2.95 Å, where P had 1 P at 2.18 Å, 3 Ca at 2.89 to 2.98 Å and 1 Sr at 2.99 Å (of which 1 P is now 3.81 Å away), and lies 0.3 Å off the site, and one P atom has moved 1.3 Å away from the defect's site.", "With self-interaction taken out, the study in r²SCAN traps an electron 0.65 eV from the conduction-band bottom, at a charge of 0. Methods can differ by half an eV or more on such a carrier, even on one structure.", "The charge 0 is stable by only 0.04 eV, which is within this method's error, so it may not be stable at all."]}, "run_times": {"this_property": ["Our DFT code, r²SCAN DFPT permittivity and Born charges with their ground state (13 atoms, 84 k-points, further k-points of its own for the field's response): 49 s on 16 vCPUs (AMD EPYC).", "Our DFT code, RPA@r²SCAN dielectric matrix at one q-point with its ground state (13 atoms, 3 k-points, 1,254 empty bands, 150 eV screening cutoff): 48 s on 16 vCPUs (Intel Xeon).", "Our DFT code, DD-RSH-CAM single point (13 atoms, 63 k-points): 3.9 min on 16 vCPUs (Intel Xeon).", "Our DFT code, DD-RSH-CAM's screened stand-in single point with band energies (13 atoms, 63 k-points, bands at 6 k-points): 3.3 min on 16 vCPUs (AMD EPYC).", "Our DFT code, r²SCAN single point (13 atoms, 32 k-points): 6 s on 4 vCPUs (AMD EPYC).", "Our DFT code, HSE06 single point with band energies (13 atoms, 63 k-points, bands at 6 k-points): 4.2 min on 16 vCPUs (AMD EPYC).", "Our DFT code, r²SCAN single point with band energies (13 atoms, 63 k-points, bands at 4 k-points): 9 s on 4 vCPUs (AMD EPYC).", "Our DFT code, r²SCAN DFPT Γ-point phonons, permittivity and Born charges with their ground state (13 atoms, 84 k-points, further k-points of its own for the field's response): 66 s on 16 vCPUs (AMD EPYC).", "pydefect, finite-size charge corrections, 29 runs: 2 to 4 s each on 4 vCPUs, summing to 79 s.", "Its runs, timed or not, include those on the perfect crystal, and the semilocal search for the defect's structures."]}}